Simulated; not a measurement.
{"formula": "BiSF", "space_group": "P6_3mc", "property": "orbital make-up of the electronic states", "method": {"name": "r²SCAN, with Löwdin's projections of the states", "program": "our DFT code", "known_error": "In our tests on 61 crystals, our DFT code and VASP agreed within 0.05 eV on a centre and 1 point on a share nine times in ten, but another choice of orbitals often changes a share by 10 to 60% of itself, and typically moves a centre by 0.1 eV, or by 0.3 for an early metal's d and 0.7 for a metal's p."}, "notes": ["Our DFT code projects the states on free atoms' orbitals, made orthogonal by Löwdin's method, and our own script averages over energy, so counts and shares are approximate.", "A shell's centre is the mean energy of the middle 80% of its filled states, over all its element's atoms, and its marks are the means around their 10% and 90% points. Its count includes its share of the bonds, so a formally empty shell has one too.", "What a shell has below the lowest energy that is counted, as in the 2s bands of N, O and F, is left out, so its count can be short.", "Energies are from the valence-band top, and states are counted down to −12 eV, or −17 for Bi 6s. A shell may have gaps between its marks, so its centre is a mean and needn't be a level. Weight in a distant band can pull a mark far out, and the centre too.", "The shares of the highest filled and the lowest empty state are means over any states that are degenerate with them. Those within 0.3 eV can differ, since a flatter band nearby can outweigh that state.", "The rest of the states lies in shells that aren't named, such as most elements' outer s, or in no orbital, as between the atoms.", "These states are calculated without spin–orbit coupling, which would split Bi 6p.", "The remaining notes are on the crystal's structure and ground state.", "Without spin–orbit coupling, the gap in r²SCAN of a compound of Pb, Bi or Po can be far wider than the real one, as it is in PbTe and Bi₂Te₃.", "With spin–orbit coupling a gap in r²SCAN is usually too narrow, so it needn't be nearer the real one than the gap without."], "structure": {"cell": {"a": 4.043, "c": 9.226}, "sites": [["Bi", "2b", "1/3", "2/3", 0], ["S", "2b", "1/3", "2/3", 0.3425], ["F", "2a", 0, 0, 0.0847]], "relaxed_in": "r²SCAN", "starting_structure": "a calculated one from the Open Quantum Materials Database"}, "values": {"filled_shells": {"Bi 6s": {"electrons_per_atom": 1.9, "centre_eV": -9.59, "lower_mark_eV": -12.9, "upper_mark_eV": -2.2}, "Bi 6p": {"electrons_per_atom": 1.5, "centre_eV": -3.54, "lower_mark_eV": -5.5, "upper_mark_eV": -1.4}, "S 3p": {"electrons_per_atom": 4.6, "centre_eV": -2.01, "lower_mark_eV": -4.7, "upper_mark_eV": -0.7}, "F 2p": {"electrons_per_atom": 5.6, "centre_eV": -4.4, "lower_mark_eV": -5.4, "upper_mark_eV": -2.3}}, "shares_within_0.3_eV_of_the_valence_band_top_percent": {"S 3p": 81, "Bi 6s": 13, "Bi 6p": 2, "F 2p": 2, "the rest": 2}, "shares_within_0.3_eV_of_the_conduction_band_bottom_percent": {"Bi 6p": 68, "S 3p": 17, "Bi 6s": 2, "F 2p": 1, "the rest": 12}, "shares_of_the_highest_filled_state_percent": {"S 3p": 84, "Bi 6s": 14, "F 2p": 1, "the rest": 1}, "shares_of_the_lowest_empty_state_percent": {"Bi 6p": 69, "S 3p": 18, "Bi 6s": 1, "the rest": 11}}, "ground_state": {"method": "r²SCAN", "program": "our DFT code", "energy_above_hull_meV_per_atom": 61, "magnetic_order": "none"}, "run_times": {"this_property": ["Our DFT code, r²SCAN single point with density of states (6 atoms, 147 k-points, 1,536-point k-mesh for the density of states): 16 s on 4 vCPUs (AMD EPYC)."]}}